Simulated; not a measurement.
{"formula": "Sc2Te3", "space_group": "Immm", "property": "surface energy and band edges", "of": {"face": "(0 1 1)", "termination": "Te, with Sc at 0.87 Å, Te at 1.73 Å and Sc at 2.60 Å beneath it as cut"}, "method": {"name": "r²SCAN+rVV10 on a slab, with HSE06 for the band edges that are marked so", "program": "dft", "known_error": "In our tests on ten faces, ionisation energies were on average 0.4 eV off in HSE06 and 0.8 in r²SCAN, and up to 1.1 and 1.7 too low (MgO), and seven faces' affinities 0.3 and 0.4 eV off on average, and up to 0.9 and 1.2; the surface energy is untested."}, "notes": ["The cut breaks 7.1 Sc–Te (2.92 Å) bonds per nm², for the two new faces together.", "The slab is bare and stoichiometric. A learned potential (PET-OMat) chose its cut and starting positions, from which r²SCAN+rVV10 relaxed it, with its middle held. A reconstruction may have been missed.", "The remaining notes are on the crystal's structure and ground state.", "With spin–orbit coupling a gap in r²SCAN+rVV10 is usually too narrow, so it needn't be nearer the real one than the gap without."], "caution": "Some of these results are doubtful; see the notes after them.", "structure": {"cell": {"a": 4.085, "b": 5.829, "c": 12.594}, "sites": [["Sc", "4i", 0, 0, 0.1639], ["Te", "2b", 0, 0.5, 0.5], ["Te", "4j", 0.5, 0, 0.3276]], "relaxed_in": "r²SCAN+rVV10", "starting_structure": "a calculated one from the Alexandria database", "slab": {"atoms": 20, "thickness_A": 21.2, "surface_cell": {"a": 4.09, "b": 7.23, "gamma": 73.6}}}, "values": {"surface_energy_J_per_m2": 0.41, "ionisation_energy_eV": 5.04, "electron_affinity_eV": 4.8, "ionisation_energy_hse06_eV": 5.18, "electron_affinity_hse06_eV": 4.59, "gap_at_face_eV": 0.24, "tensile_surface_stress_averaged_over_directions_N_per_m": 0.3, "outer_atoms_move_out_from_slab_middle_A": {"Te": 0.03}}, "ground_state": {"method": "r²SCAN+rVV10", "program": "dft", "energy_above_hull_meV_per_atom": 36, "magnetic_order": "none"}, "notes_on_the_results": {"notes": ["The values leave out spin–orbit coupling, which takes the crystal's gap from 0.24 to 0.00 eV, and can move both band edges. If it inverts the bands, the real face may have states that cross the gap.", "The remaining notes are on the crystal's structure and ground state.", "The crystal lies 36 meV per atom above another structure of this formula, a measured one (COD 9008008) in space group Fddd.", "In r²SCAN+rVV10, a gap as narrow as this crystal's is often half the real one, or less."]}, "run_times": {"this_property": ["The learned potential PET-OMat, first guess at the structure, which DFT may not use (5 atoms): 9 s on 4 vCPUs (Intel Xeon).", "The learned potential PET-OMat, screening and relaxations of candidate slabs, 3 runs (at most 128 atoms): from 22 s (1 face) to 2.0 min (14 faces) on 16 vCPUs, summing to 2.9 min.", "r²SCAN+rVV10 relaxation in a fixed cell, 6 runs (cell with vacuum): from 18 s (30 atoms, 16 k-points, 2 steps) to 27 s (35 atoms, 12 k-points, 2 steps) on 16 vCPUs, summing to 2.3 min.", "r²SCAN+rVV10 single point, 5 runs (cell with vacuum): from 9 s (20 atoms, 28 k-points) to 30 s (30 atoms, 16 k-points) on 16 vCPUs, summing to 92 s.", "r²SCAN+rVV10 single point, 7 runs: from 20 s (10 atoms, 96 k-points) to 32 s (25 atoms, 8 k-points, cell with vacuum) on 4 vCPUs (Intel Xeon), summing to 3.0 min.", "r²SCAN+rVV10 single point with band energies, 3 runs (cell with vacuum): from 19 s (20 atoms, 28 k-points, bands at 32 k-points) to 25 s (35 atoms, 21 k-points, bands at 21 k-points) on 16 vCPUs (AMD EPYC), summing to 69 s.", "r²SCAN+rVV10 single point with band energies (5 atoms, 135 k-points, bands at 1 k-point): 7 s on 4 vCPUs (Intel Xeon).", "HSE06 single point with band energies (5 atoms, 135 k-points, bands at 4 k-points): 19 s on 16 vCPUs (AMD EPYC).", "HSE06 single point, 3 runs (cell with vacuum): from 26 s (20 atoms, 9 k-points) to 98 s (25 atoms, 8 k-points) on 16 vCPUs, summing to 2.7 min.", "Together these used 3.1 vCPU-hours.", "These runs were for 3 cuts of its faces together."]}}